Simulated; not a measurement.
{"formula": "HfZr3Nb", "space_group": "P-1", "property": "plasma frequency and Fermi velocity", "method": {"name": "r²SCAN", "program": "Our DFT code and BoltzTraP2 26.3.1", "known_error": "In our tests on 28 metals, its plasma frequencies missed the measured ones by 13% in the median and were mostly too high, most of all in the magnets Fe and FeSn, at 1.7 and 2.6 times the measured."}, "notes": ["BoltzTraP2 interpolated the bands from 12292 irreducible k-points. The sums over the Fermi surface are at 300 K, without spin–orbit coupling. The plasma frequency is Drude's, unscreened. All electrons are taken to have one mean free path λ, which isn't calculated. Correlations that make electrons heavier are left out."], "values": {"plasma_frequency_eV": 2.74, "rms_fermi_velocity_1e5_m_per_s": 2.31, "resistivity_times_mean_free_path_1e-16_ohm_m2": 16.6, "lowest_plasma_frequency_eV": 2.41, "highest_plasma_frequency_eV": 3.05, "resistivity_times_mean_free_path_along_best_axis_1e-16_ohm_m2": 14.3, "resistivity_times_mean_free_path_along_worst_axis_1e-16_ohm_m2": 20.5}, "structure": {"cell": {"a": 3.118, "b": 7.701, "c": 9.91, "alpha": 108.95, "beta": 90.67, "gamma": 101.23}, "sites": [["Hf", "2i", 0.0855, 0.1146, 0.1562], ["Zr", "2i", 0.2261, 0.4925, 0.7485], ["Zr", "2i", 0.3558, 0.7168, 0.0653], ["Zr", "2i", 0.3607, 0.7115, 0.5464], ["Nb", "2i", 0.1805, 0.0888, 0.6346]], "relaxed_in": "r²SCAN", "starting_structure": "a calculated one from the Alexandria database"}, "ground_state": {"method": "r²SCAN", "program": "our DFT code", "energy_above_hull_meV_per_atom": 99, "magnetic_order": "none"}, "repeats": [{"of": "a sum over the Fermi surface", "report": ["Fermi surface at 300 K, on the structure that our DFT code relaxed, by BoltzTraP2 on VASP's bands in r²SCAN without spin–orbit coupling.", "The plasma frequency is 3.01 eV at 15° from a, 2.68 at 15° from c and 2.37 at 8° from the normal to the ac plane, with a root mean square of 2.70. The root-mean-square velocity is 2.28 × 10⁵ m/s. On its own k-mesh and at 300 K, this sum has 1.18 states per eV and atom at the Fermi level.", "With one mean free path for all electrons, the resistivity times that path is 14.4 × 10⁻¹⁶ Ω m² at 25° from a, 16.3 at 7° from [101] and 20.8 at 6° from the normal to the ac plane, with a harmonic mean of 16.8.", "Each run chooses its own uniform k-mesh, which here has 8,976 points, so part of any difference from another run may be the mesh's."], "run_times": {"this_calculation": ["BoltzTraP2, band interpolation and Boltzmann transport, 3 runs (10 atoms): from 4 s (11 bands, 196 irreducible k-points) to 8 s (12 bands, 1,442 irreducible k-points) on 4 vCPUs (AMD EPYC), summing to 17 s.", "BoltzTraP2, band interpolation and Boltzmann transport (10 atoms, 12 bands, 4,489 irreducible k-points): 69 s on 32 vCPUs (AMD EPYC)."]}}], "notes_on_the_results": {"notes": ["The plasma frequency is 3.05 eV at 15° from a, 2.71 at 15° from c and 2.41 at 7° from the normal to the ac plane, with a root mean square of 2.74. On their own k-mesh, these sums have 1.18 states per eV and atom at the Fermi level.", "The resistivity times λ is 14.3 × 10⁻¹⁶ Ω m² at 26° from a, 16.1 at 8° from [101] and 20.5 at 6° from the normal to the ac plane, with a harmonic mean of 16.6."]}, "run_times": {"this_property": ["Our DFT code, r²SCAN single point with band energies, 19 runs (10 atoms, 220 k-points): from 16 s (bands at 196 k-points) to 58 s (bands at 1,496 k-points) on 16 vCPUs, summing to 11 min.", "BoltzTraP2, band interpolation and Boltzmann transport, 3 runs (10 atoms, 11 bands): from 4 s (196 irreducible k-points) to 9 s (1,442 irreducible k-points) on 4 vCPUs (AMD EPYC), summing to 18 s.", "BoltzTraP2, band interpolation and Boltzmann transport, 2 runs (10 atoms, 11 bands): 68 s (4,489 irreducible k-points) and 9.2 min (12,292 irreducible k-points) on 32 vCPUs.", "Together these used 8.5 vCPU-hours."]}}